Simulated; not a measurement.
{"film": "amorphous In–Ga–Zn oxide (In:Ga:Zn = 3:2:1)", "defect": "an oxygen vacancy", "method": "Plane-wave PAW DFT in VASP 6.6.1, with the potentials In_d, Ga_d_GW, Zn, O and H, at 450 eV, in a periodic amorphous cell of about 72 metal atoms, made self-consistent at the one k-point (¼, ¼, ¼). Each run begins with a rough one in PBEsol, which in a charged cell gives a BRMIX warning, as it starts from neutral atoms. Every run is a single point at a structure that r²SCAN relaxed in our DFT code, in a cell that a learned potential had quenched. A defect's structure is a minimum from a search about one site. It needn't be the lowest there, nor its charge the stable one. The cell has one defect for about 100 O, and a uniform background cancels any charge. Its O are matched to the perfect film's by the least movement, which also names any vacant site, and a distance from the defect is from the nearest of that site and its H. r²SCAN and LAK are meta-GGAs, and HSE06 is a screened hybrid. A shift is a core electron's binding energy, as XPS sees it, less its element's mean in the perfect cell. An initial-state shift has no hole, and is that of the depth of r²SCAN's 1s level, for the metals too. A shift with the hole comes from the cost in total energy of taking an electron from one atom's O 1s, In 3d, Ga 2p or Zn 2p shell and out of the cell, while the valence electrons relax, without spin, and the atoms and the other core electrons are held. That cost less the 1s level's depth is set against its mean over eight O, or two atoms of that metal, drawn at random from the perfect cell, and the difference is added to the initial-state shift. A defect's cell is aligned with the perfect one on the levels of the half of the atoms that lie furthest from the defect. The atoms described are any hydroxyl's O, the nearest metal to any H on metal and, where electrons are trapped, the nearby metal or pair of metals whose spheres gain most s electrons in r²SCAN. Beside an H, those must also match the metals that hold the electrons in our DFT code. If that leaves no O or no metal, the most changed one is added, which is that within 4 Å whose 1s level the defect moves most, up or down. In, Ga and Zn count as bonded to O within 2.65, 2.35 and 2.5 Å, and to H within 2.45, 2.2 and 2.25, and H to O within 1.3.", "film's_making": "The film is modelled by 8 cubic, periodic and stoichiometric cells of 174 atoms, with no surface and no hydrogen of their own. A learned potential cooled each from a melt, at 10 K/ps from 1,900 to 700 K, at no pressure. r²SCAN relaxed the cells to zero pressure, though a cube keeps a shear stress of about 1 GPa, and aged them: it put a vacancy (neutral, and +2) or a proton at each O, or a hydride beside each metal atom, relaxed, undid that and relaxed again, and kept any form that was over 0.04 eV lower with no O–O or metal–metal bond. A wider search can still find lower ones. A sputtered or ALD film isn't made so, and its structure may differ.", "known_errors": "An initial-state shift can have the wrong sign beside a defect: in our first 450 or so defects, r²SCAN's hole added 0.4 to 1.0 eV at a hydroxyl, and took 0.3 to 1.0 eV from a metal with trapped electrons, 0.2 ± 0.1 from a hydride's metal and 0.1 ± 0.2 from an O beside a vacancy. Beside a charged defect that was alone, with no free carriers, the shifts would be roughly 0.2 eV higher for each positive charge and lower for each negative one, which can be 100% of them, and that isn't added. The few drawn atoms leave the zero of the shifts with a hole unsure by about 0.04 eV, or 8% of a shift of 0.5 eV. In five defects' cells, a cutoff of 600 eV or four k-points moved r²SCAN's shifts by at most 0.01 eV, or 2% of their mean size. Between gases, such shifts were within about 5% of those of PySCF with all electrons, though each metal had only two or three gases. No larger cell was tried, and no second code has repeated a film.", "lab_check": "Against hydroxyls' measured O 1s shifts in eight crystalline hydroxides and oxyhydroxides, r²SCAN's were 14% (0.16 eV) off on average, mostly too small, which passes our bar of 25%. LAK's and HSE06's were 12% off. In amorphous InGaZnO₄, ZnGa₂O₄ and ZnAl₂O₄, seven separations of O 1s from a metal's line, less the same in that metal's own oxide, were 92% (0.23 eV) off in r²SCAN, which misses that bar, though the sources themselves scatter by 0.1 to 0.3 eV. The shifts of metal–metal bonds in GaSe and InSe had the right sign and were 33% too small, but are too few for a test. No shift at a vacancy or a hydride was checked.", "series": "XPS shifts: oxygen vacancies in amorphous In–Ga–Zn oxide (In:Ga:Zn = 3:2:1)", "cell": {"name": "cell 6, site 118", "atoms_with_no_defect": "In36 Ga24 Zn12 O102", "side_Å": 13.09, "film's_density_g/cm³": 6.15}, "charge": "+2", "metals_about_the_vacant_site_in_the_perfect_film": "GaZn3", "atoms_within_4_Å_of_the_defect_or_described_below,_by_their_numbers_in_this_cell,_xyz_in_Å": "the vacant site: 0.00 0.00 0.00; Zn 69: -1.71 0.20 -1.60; O 92: 0.60 -2.04 1.09; Zn 60: 0.93 1.53 1.70; O 113: 2.31 0.78 0.62; Zn 62: -0.52 -1.14 2.31; Ga 54: 2.53 -0.20 -0.91; O 79: -0.75 -1.59 -2.06; O 120: -0.43 2.58 0.94; In 32: 0.22 -2.99 -0.70; O 133: 0.57 0.21 3.04; O 99: 2.21 -1.99 -1.15; O 142: -2.67 1.63 -0.65; O 158: 2.00 0.26 -2.62; O 87: -0.80 1.09 -3.06; Ga 40: -2.24 2.42 0.91; O 159: -3.26 -1.01 -1.12; O 156: -2.28 -1.79 2.34; In 13: 0.10 -0.70 -3.82", "atoms": [{"line": "O 1s of atom 79", "is": "the most changed O within 4 Å", "neighbours_(and_how_many_O_each_metal_has)": "Zn at 2.08 Å (4 O), In at 2.15 Å (6 O), In at 2.18 Å (6 O), In at 2.23 Å (6 O)", "from_the_defect_Å": 2.7, "in_the_perfect_film": "In at 2.11 Å (6 O), In at 2.16 Å (6 O), In at 2.21 Å (6 O), Zn at 2.22 Å (5 O)", "moved_from_there_Å": 0.19, "initial-state_shift_in_r²SCAN_eV": 0.13, "of_which_the_change_from_the_perfect_film_eV": 0.35, "shift_with_the_hole_eV": {"r²SCAN": -0.11, "LAK": -0.12, "HSE06": -0.11}}, {"line": "Zn 2p of atom 69", "is": "the most changed metal within 4 Å", "neighbours": "O at 1.94, 1.97, 2.02 and 2.08 Å; nearest metal In at 3.00 Å", "from_the_defect_Å": 2.35, "in_the_perfect_film": "O at 1.98, 2.01, 2.04, 2.12 and 2.22 Å; nearest metal In at 3.06 Å", "moved_from_there_Å": 0.39, "initial-state_shift_in_r²SCAN_eV": 0.33, "of_which_the_change_from_the_perfect_film_eV": 0.82, "shift_with_the_hole_eV": {"r²SCAN": 0.24, "LAK": 0.22, "HSE06": 0.28}}], "other_atoms_within_4_Å": {"columns": "the atom (and its neighbours), its distance from the defect in Å, its initial-state shift in r²SCAN, and the change in that from the perfect film, in eV", "rows": ["O 92 (In2Zn) 2.38 -0.60 0.20", "Zn 60 (4 O, was 5 O) 2.47 -0.01 0.30", "O 113 (Ga2Zn) 2.52 0.42 0.13", "Zn 62 (3 O, was 4 O) 2.63 0.44 0.77", "Ga 54 (4 O) 2.69 0.32 0.37", "O 120 (InGaZn) 2.78 -0.06 0.04", "In 32 (6 O) 3.08 0.13 0.11", "O 133 (GaZn2) 3.10 0.04 0.32", "O 99 (In2Ga) 3.19 -0.17 0.00", "O 142 (InGaZn) 3.20 0.00 0.32", "O 158 (In3Ga) 3.31 0.20 -0.10", "O 87 (In3Zn) 3.35 -0.22 -0.03", "Ga 40 (4 O) 3.42 -0.16 0.12", "O 159 (In3Zn) 3.59 -0.24 0.09", "O 156 (InGaZn) 3.72 0.28 0.29", "In 13 (6 O) 3.89 0.02 0.00"]}, "initial-state_shifts_in_r²SCAN_of_the_cell's_101_O": {"mean_change_from_the_perfect_film_of_the_11_within_4_Å_eV": 0.15, "greatest_eV": {"here": 0.96, "at_the_same_sites_in_the_perfect_film": 0.76}, "number_over_+0.8_eV": {"here": 1, "at_the_same_sites_in_the_perfect_film": 0}}, "rough_addition_to_the_shifts_beside_the_defect_if_it_were_alone,_with_no_background_or_free_carriers,_as_a_point_charge_in_the_film's_calculated_static_permittivity_eV": 0.36, "mean_seconds_for_one_hole_on_16_vCPUs,_with_the_last_two_starting_from_r²SCAN's_orbitals": {"the start in PBEsol": 284, "r²SCAN": 376, "LAK": 541, "HSE06": 2732}, "run_times": ["r²SCAN ground state, with core levels and field gradients, in VASP, 2 runs (173 to 174 atoms): 574 to 1,270 s each on 16 vCPUs (AMD EPYC, Intel Xeon).", "single points with a core hole in r²SCAN, then LAK, then HSE06, in VASP, 2 runs (173 atoms): 3,718 to 4,149 s each on 16 vCPUs (AMD EPYC, Intel Xeon).", "LAK ground state, with core levels and field gradients, in VASP (173 atoms): 752 s on 16 vCPUs (Intel Xeon).", "HSE06 ground state, with core levels and field gradients, in VASP (173 atoms): 4,819 s on 16 vCPUs (Intel Xeon)."]}